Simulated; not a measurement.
{"formula": "LiZn2Mn3O8", "space_group": "C2/m", "property": "band gap", "method": {"name": "HSE06, without phonons or spin–orbit coupling", "program": "dft", "known_error": "In our tests on 44 magnetic insulators of 3d metals, HSE06 missed the measured gap, mostly an edge of absorption, by 0.7 eV on average, and was usually too wide."}, "notes": ["The least direct gap is taken within one spin.", "HSE06's band edges were sought on its k-mesh, at points where the ground state's bands lie at or near their edges, and where its own levels pointed to a narrower gap. So a place that symmetry doesn't fix is usually taken from those bands, and is only rough.", "Coordinates of k are in the reciprocal axes of the conventional cell.", "The remaining notes are on the crystal's structure and ground state.", "r²SCAN+U can choose the wrong magnetic order, or give one to a crystal that really has none."], "caution": "The crystal's structure or ground state is in some doubt; see the notes after the results.", "structure": {"cell": {"a": 10.18, "b": 5.762, "c": 5.682, "beta": 122.61}, "sites": [["Li", "2a", 0, 0, 0], ["Zn", "4i", 0.3942, 0, 0.6302], ["Mn", "2c", 0, 0, 0.5], ["Mn", "4e", 0.25, 0.25, 0], ["O", "4i", 0.2457, 0, 0.2197], ["O", "4i", 0.2602, 0, 0.786], ["O", "8j", 0.0296, 0.2308, 0.7662]], "relaxed_in": "r²SCAN+U (U = 1.7 eV on Mn)", "starting_structure": "a guess, made by putting other elements into another crystal's structure, and relaxing or resizing it with learned potentials"}, "values": {"band_gap_eV": 1.85, "gap_type": "indirect", "valence_top_at": "Γ", "conduction_bottom_at": "zone-boundary point k = (1, 0, 0)", "least_direct_gap_eV": 2.36, "least_direct_gap_at": "near k = (0.53, 0.39, −0.46)", "sizes_of_the_largest_moments_within_atomic_spheres_μB": {"Mn": 3.32}}, "ground_state": {"method": "r²SCAN+U", "program": "dft", "energy_above_hull_meV_per_atom": 6, "band_gap_eV": 0.62, "magnetic_order": "ferromagnetic", "kind_of_order_is_decided_in_this_method": false}, "notes_on_the_results": {"notes": ["Both edges belong to the majority spin.", "The remaining notes are on the crystal's structure and ground state.", "The magnetic order is undecided, since the lowest states are too close to rank with confidence.", "The gap depends on the order: in r²SCAN+U and on the same k-points, another state, with opposed spins and no net moment, has a gap that is 0.54 eV wider."]}, "run_times": {"this_property": ["HSE06 single point with band energies (14 atoms, 48 k-points, bands at 3 k-points, spin-polarised): 33 s on 16 vCPUs (Intel Xeon)."]}}